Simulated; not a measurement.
{"formula": "ScHfIr6", "space_group": "P4/mmm", "property": "relaxed structure and formation energy", "method": {"name": "r²SCAN", "program": "dft", "known_error": "On alloys and other crystals with few anions or none in our tests, it missed measured formation enthalpies by 0.05 eV per atom and volumes by 1.5% on average. Its competing phases and elements may have used any of our builds. Put on one zero, their energies agreed within 0.13 meV per atom in nine of ten, but about one magnetic run in fifty ended in another state."}, "notes": ["A learned potential took the relaxation's first steps, and DFT finished it. No distortion of lower symmetry was looked for, except any that an order of spins or orbitals brings, so the crystal may be unstable against one.", "The values with spin–orbit coupling rest on a further run, with no atom moved. All the others leave it out.", "The hull is built from a list of measured and predicted phases of these elements, in the same method. Most of those were relaxed by a learned potential and then loosely by DFT, which in a few left the potential's cell as it was.", "In our tests the cohesive energies of 22 transition metals missed by 0.4 eV per atom on average, and a compound carries its elements' errors in proportion.", "The states at the Fermi level are averaged over about 0.1 eV.", "A label such as Ir1 counts that element's sites, in the structure's order.", "The formation energy is relative to hcp Sc (ferromagnetic in r²SCAN, unlike the real metal; the moments lower that metal by about 40 meV per Sc atom), hcp Hf and fcc Ir.", "Our list of phases has no other structure of this formula, so none was compared."], "values": {"formation_energy_eV_per_atom": -0.748, "energy_above_hull_meV_per_atom": 8, "cohesive_energy_eV_per_atom": 7.39, "band_gap_eV": 0.0, "states_at_fermi_level_per_eV_per_atom": 0.99, "unenhanced_sommerfeld_coefficient_mJ_per_K2_per_mol_of_atoms": 2.34, "density_g_per_cm3": 18.82, "volume_Å3_per_atom": 15.18, "magnetic_order": "none", "formation_energy_with_spin_orbit_eV_per_atom": -0.744, "band_gap_with_spin_orbit_eV": 0.0, "states_at_fermi_level_with_spin_orbit_per_eV_per_atom": 0.93, "dimensions_of_bonding": 3, "is_polar": false, "nearest_neighbours_Å": {"Ir–Ir": 2.77, "Sc–Ir": 2.77, "Hf–Ir": 2.78}, "neighbours": {"Sc": "12 Ir (8 at 2.77 and 4 at 2.78 Å) [cuboctahedron]", "Hf": "12 Ir at 2.78 Å [cuboctahedron]", "Ir1": "8 Ir at 2.78 Å, 2 Sc at 2.78 Å and 2 Hf at 2.78 Å [cuboctahedron]", "Ir2": "8 Ir (2 at 2.77, 4 at 2.78 and 2 at 2.79 Å), 2 Sc at 2.77 Å and 2 Hf at 2.78 Å [cuboctahedron]"}, "shortest_distances_of_other_pairs_Å": {"Sc–Sc": 3.93, "Hf–Hf": 3.93, "Sc–Hf": 3.93}, "lowest_mixture_of_other_formulas": [{"formula": "HfIr3", "space_group": "Pm-3m", "share_of_atoms": 0.5, "formation_energy_eV_per_atom": -0.848, "structure_is_from": "the Materials Project"}, {"formula": "ScIr2", "space_group": "P6_3/mmc", "share_of_atoms": 0.3, "formation_energy_eV_per_atom": -0.848, "structure_is_from": "OQMD"}, {"formula": "ScIr7", "space_group": "Fm-3m", "share_of_atoms": 0.2, "formation_energy_eV_per_atom": -0.389, "structure_is_from": "Alexandria"}], "energy_above_that_mixture_meV_per_atom": 8}, "structure": {"cell": {"a": 5.56, "c": 3.929}, "sites": [["Sc", "1a", 0, 0, 0], ["Hf", "1c", 0.5, 0.5, 0], ["Ir", "2f", 0, 0.5, 0], ["Ir", "4k", 0.2491, 0.2491, 0.5]], "relaxed_in": "r²SCAN", "before_relaxation": {"source": "a guess, made by putting other elements into another crystal's structure, and relaxing or resizing it with learned potentials", "space_group": "P4/mmm", "cell": {"a": 5.564, "c": 3.935}, "sites": [["Sc", "1a", 0, 0, 0], ["Hf", "1c", 0.5, 0.5, 0], ["Ir", "2f", 0, 0.5, 0], ["Ir", "4k", 0.2495, 0.2495, 0.5]]}}, "notes_on_the_results": {"notes": ["The ScIr₂ in the mixture lies 37 meV per atom below a measured form, which is in space group Fd-3m (COD 2310175).", "The relaxed crystal is itself among the listed phases, one built by analogy with a form of UHfIr₆.", "No lower state came from starting with parallel or opposed spins."]}, "run_times": {"relaxation_and_ground_state": ["The learned potential PET-MAD, first guess at the structure, which DFT may not use (8 atoms): 13 s on 4 vCPUs (AMD EPYC).", "r²SCAN single point, 21 runs: from 6 s (8 atoms, 300 k-points, light settings) to 29 s (16 atoms, 150 k-points, spin-polarised, light settings) on 4 vCPUs (AMD EPYC), summing to 5.4 min.", "r²SCAN relaxation (8 atoms, 300 k-points, 6 steps): 21 s on 4 vCPUs (AMD EPYC).", "r²SCAN relaxation (8 atoms, 784 k-points, 4 steps): 10 s on 16 vCPUs (AMD EPYC).", "r²SCAN single point with band energies (8 atoms, 350 k-points, bands at 194 k-points): 11 s on 4 vCPUs (AMD EPYC).", "r²SCAN single point with density of states (8 atoms, 250 k-points, 2,000-point k-mesh for the density of states): 12 s on 4 vCPUs (AMD EPYC).", "r²SCAN+SOC single point with density of states (8 atoms, 250 k-points, 2,000-point k-mesh for the density of states): 24 s on 16 vCPUs (AMD EPYC).", "Together these used 34 vCPU-minutes."]}}